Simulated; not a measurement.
{"formula": "NaLiCe2S4", "space_group": "Imma", "property": "magnetic ground state among collinear orders", "method": {"name": "r²SCAN", "program": "dft", "known_error": "On compounds of Ce, Yb and the actinides in our tests, it told rightly whether a magnet has a net moment or is an antiferromagnet in 29 of 41, and gave moments to 30 of 43 that have no magnetic order. Its competing phases and elements may have used any of our builds. Put on one zero, their energies agreed within 0.13 meV per atom in nine of ten, but about one magnetic run in fifty ended in another state."}, "notes": ["The moments are spins alone, and a site's is that within a sphere whose radius is about 0.4 of its atom's shortest bond.", "A label such as Ce1 counts that element's sites, in the structure's order.", "r²SCAN leaves the 4f electron of trivalent Ce at the Fermi level, which can make an insulator a metal. A partly filled 4f shell has several states in r²SCAN, and a calculation can end in one that is up to 0.1 eV per atom above the lowest.", "Beside the open 4f shell of trivalent Ce, Eu or Yb, the gap in r²SCAN usually opens at the 4f levels, and was 4 to 8 times too narrow in our tests on five oxides.", "The moment on Ce is the spin alone, without the orbital moment, which opposes the spin and is usually larger."], "caution": "Some of these results are doubtful; see the notes after them.", "values": {"magnetic_order": "ferromagnetic", "kind_of_order_is_decided_in_this_method": false, "net_moment_μB_per_formula_unit": 2.0, "magnetisation_T": 0.12, "site_moments_μB": {"Ce1": 0.99, "Ce2": 0.98}, "list_of_orders": [{"order": "parallel spins", "energy_meV_per_magnetic_atom": 0}, {"order": "spins opposed in half of the Ce2–Ce2 pairs at 4.07 Å, 1/4 of the Ce1–Ce2 pairs at 4.09 Å and half of the Ce1–Ce1 pairs at 4.10 Å", "energy_meV_per_magnetic_atom": 0.1}, {"order": "spins opposed in all of the Ce2–Ce2 pairs at 4.07 Å, half of the Ce1–Ce2 pairs at 4.09 Å and all of the Ce1–Ce1 pairs at 4.10 Å", "energy_meV_per_magnetic_atom": 0.1}]}, "structure": {"cell": {"a": 8.141, "b": 8.198, "c": 11.563}, "sites": [["Na", "4c", 0.25, 0.25, 0.25], ["Li", "4a", 0, 0, 0], ["Ce", "4b", 0, 0, 0.5], ["Ce", "4d", 0.25, 0.25, 0.75], ["S", "8h", 0, 0.0075, 0.7479], ["S", "8i", 0.2471, 0.25, 0.5035]], "relaxed_in": "r²SCAN", "starting_structure": "a calculated one from the Alexandria database"}, "ground_state": {"method": "r²SCAN", "program": "dft", "energy_above_hull_meV_per_atom": 35}, "notes_on_the_results": {"notes": ["By their coarse meshes of k-points, the list's energies can be several meV off.", "The lowest orders that were compared lie within 1 meV per magnetic atom of each other, so in this method the crystal would order only below about 10 K, if at all, unless other pairs of spins couple more strongly.", "The magnetic order is undecided, since the lowest states are too close to rank with confidence. One of them has opposed spins and no net moment, and the values are for another.", "This is the lowest state found from 13 collinear starts. The list's distances and energies, per Ce, are from rougher runs with fewer k-points, on the structure relaxed from parallel spins. The gap depends on the order: in r²SCAN and on the same k-points, another state, with opposed spins and no net moment, has a gap that is 0.08 eV wider. The list leaves out further states, from +0.1 up."]}}